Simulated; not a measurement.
{"formula": "RhPt9Zn2", "space_group": "P4/mmm", "property": "relaxed structure and formation energy", "method": {"name": "r²SCAN", "program": "our DFT code", "known_error": "On alloys and other crystals with few anions or none in our tests, it missed measured formation enthalpies by 0.05 eV per atom and volumes by 1.5% on average. Its competing phases and elements may have used any of our builds. Put on one zero, their energies agreed within 0.13 meV per atom in nine of ten, but about one magnetic run in fifty ended in another state."}, "notes": ["A learned potential took the relaxation's first steps, and DFT finished it. No distortion of lower symmetry was looked for, except any that an order of spins or orbitals brings, so the crystal may be unstable against one.", "The values with spin–orbit coupling rest on a further run, with no atom moved and the spins started along c. All the others leave it out. In our tests on six compounds, our DFT code and VASP differed by 0.01 eV per atom on average in the coupling's effect on the formation energy.", "The hull is built from a list of measured and predicted phases of these elements, in the same method. Most of those were relaxed by a learned potential and then loosely by DFT, which in a few left the potential's cell as it was.", "In our tests the cohesive energies of 22 transition metals missed by 0.4 eV per atom on average, and a compound carries its elements' errors in proportion.", "The states at the Fermi level are averaged over about 0.1 eV.", "A label such as Pt1 counts that element's sites, in the structure's order.", "The formation energy is relative to fcc Rh, fcc Pt and hcp Zn.", "Our list of phases has no other structure of this formula, so none was compared.", "The magnetic orders were compared without spin–orbit coupling, which is strong on Rh, and can change which is lowest.", "r²SCAN can give a metal moments that are too large, or that the real one lacks, and can choose the wrong order."], "caution": "Some of these results are doubtful; see the notes after them.", "values": {"formation_energy_eV_per_atom": -0.263, "energy_above_hull_meV_per_atom": 0, "cohesive_energy_eV_per_atom": 5.22, "band_gap_eV": 0.0, "states_at_fermi_level_per_eV_per_atom": 0.85, "unenhanced_sommerfeld_coefficient_mJ_per_K2_per_mol_of_atoms": 2.01, "density_g_per_cm3": 18.55, "volume_Å3_per_atom": 14.84, "magnetic_order": "antiferromagnetic", "kind_of_order_is_decided_in_this_method": false, "net_moment_μB_per_formula_unit": 0.0, "formation_energy_with_spin_orbit_eV_per_atom": -0.246, "band_gap_with_spin_orbit_eV": 0.0, "states_at_fermi_level_with_spin_orbit_per_eV_per_atom": 0.88, "dimensions_of_bonding": 3, "is_polar": false, "nearest_neighbours_Å": {"Pt–Zn": 2.74, "Pt–Pt": 2.75, "Rh–Pt": 2.76}, "neighbours": {"Rh": "12 Pt (4 at 2.76 and 8 at 2.77 Å) [cuboctahedron]", "Pt1": "4 Rh at 2.76 Å and 8 Pt at 2.77 Å [cuboctahedron]", "Pt2": "4 Zn at 2.74 Å and 8 Pt (4 at 2.75 and 4 at 2.76 Å) [cuboctahedron]", "Pt3": "8 Pt at 2.75 Å and 4 Zn at 2.76 Å [cuboctahedron]", "Pt4": "8 Pt (2 at 2.75, 4 at 2.76 and 2 at 2.77 Å), 2 Zn at 2.76 Å and 2 Rh at 2.77 Å [cuboctahedron]", "Zn": "12 Pt (4 at 2.74 and 8 at 2.76 Å) [cuboctahedron]"}, "shortest_distances_of_other_pairs_Å": {"Zn–Zn": 3.84, "Rh–Zn": 3.91, "Rh–Rh": 3.91}, "lowest_mixture_of_other_formulas": [{"formula": "Pt5Zn", "space_group": "Cmmm", "share_of_atoms": 0.667, "formation_energy_eV_per_atom": -0.267, "structure_is_from": "Alexandria"}, {"formula": "Pt3Zn", "space_group": "Pm-3m", "share_of_atoms": 0.222, "formation_energy_eV_per_atom": -0.364, "structure_is_from": "the Materials Project"}, {"formula": "Rh3Pt", "space_group": "I4/mmm", "share_of_atoms": 0.111, "formation_energy_eV_per_atom": -0.023, "structure_is_from": "the Materials Project"}], "energy_above_that_mixture_meV_per_atom": -2}, "structure": {"cell": {"a": 3.909, "c": 11.656}, "sites": [["Rh", "1a", 0, 0, 0], ["Pt", "1c", 0.5, 0.5, 0], ["Pt", "2e", 0, 0.5, 0.5], ["Pt", "2h", 0.5, 0.5, 0.3344], ["Pt", "4i", 0, 0.5, 0.168], ["Zn", "2g", 0, 0, 0.3352]], "relaxed_in": "r²SCAN", "before_relaxation": {"source": "a calculated one from the Alexandria database", "space_group": "P4/mmm", "cell": {"a": 3.93, "c": 11.828}, "sites": [["Rh", "1a", 0, 0, 0], ["Pt", "1c", 0.5, 0.5, 0], ["Pt", "2e", 0, 0.5, 0.5], ["Pt", "2h", 0.5, 0.5, 0.3345], ["Pt", "4i", 0, 0.5, 0.1685], ["Zn", "2g", 0, 0, 0.3352]]}}, "notes_on_the_results": {"notes": ["The magnetic order is undecided, since the lowest states are too close to rank with confidence."]}, "run_times": {"relaxation_and_ground_state": ["The learned potential PET-MAD, first guess at the structure, which DFT may not use (12 atoms): 11 s on 4 vCPUs (AMD EPYC).", "Our DFT code, r²SCAN single point, 6 runs (12 atoms): from 11 s (50 k-points, spin-polarised) to 23 s (256 k-points, spin-polarised, light settings) on 4 vCPUs (AMD EPYC), summing to 1.8 min.", "Our DFT code, r²SCAN single point, 9 runs (spin-polarised): from 11 s (24 atoms, 98 k-points, light settings) to 82 s (48 atoms, 64 k-points, light settings) on 16 vCPUs (AMD EPYC), summing to 4.1 min.", "Our DFT code, r²SCAN relaxation, 4 runs (spin-polarised): from 14 s (12 atoms, 196 k-points, 5 steps) to 57 s (24 atoms, 324 k-points, 4 steps) on 16 vCPUs (AMD EPYC), summing to 1.9 min.", "Our DFT code, r²SCAN single point with band energies (24 atoms, 324 k-points, bands at 77 k-points, spin-polarised): 71 s on 16 vCPUs (AMD EPYC).", "Our DFT code, r²SCAN single point with density of states (24 atoms, 98 k-points, 784-point k-mesh for the density of states, spin-polarised): 44 s on 16 vCPUs (AMD EPYC).", "Our DFT code, r²SCAN+SOC single point with density of states (24 atoms, 98 k-points, 784-point k-mesh for the density of states): 3.8 min on 16 vCPUs (AMD EPYC).", "Together these used 3.3 vCPU-hours."]}}